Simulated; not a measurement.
{"formula": "DyPSe3S", "space_group": "P-1", "property": "point defect", "of": {"defect": "F on Se's site", "site": ["Se", "2i", 0.0737, 0.0423, 0.7344]}, "method": {"name": "HSE06 supercell at one k-point, with the atoms held where r²SCAN+rVV10 left them after a search in PBEsol, and corrected for its size", "program": "VASP 6.6.1, with our DFT code for the band gap and the permittivities, and pydefect 0.10.1 for the correction"}, "notes": ["Only the nearest neighbours are listed, so longer bonds may be left out.", "The remaining notes are on the crystal's structure and ground state.", "Dy is calculated as trivalent, with its 4f electrons held in the core, so their moment and levels are left out. Its PAW file is pslibrary's, regenerated with an added f projector that was set by agreement with VASP.", "The gap in r²SCAN+rVV10 is typically 20 to 30% too narrow, by our tests."], "values": {"host_band_gap_eV": 2.12, "stable_charges": [1, 0, -1], "transition_levels": [{"charges": "+1/0", "above_valence_band_eV": 0.83, "below_conduction_band_eV": 1.29}, {"charges": "0/-1", "above_valence_band_eV": 1.21, "below_conduction_band_eV": 0.91}]}, "structure": {"cell": {"a": 6.641, "b": 6.8, "c": 7.163, "alpha": 84.93, "beta": 88.43, "gamma": 80.18}, "sites": [["Dy", "2i", 0.2116, 0.1968, 0.0656], ["P", "2i", 0.3076, 0.7705, 0.7989], ["Se", "2i", 0.0737, 0.0423, 0.7344], ["Se", "2i", 0.1222, 0.5321, 0.7683], ["Se", "2i", 0.4267, 0.2612, 0.3841], ["S", "2i", 0.3951, 0.7777, 0.073]], "relaxed_in": "r²SCAN+rVV10", "starting_structure": "a calculated one from the Open Quantum Materials Database"}, "ground_state": {"method": "r²SCAN+rVV10", "program": "our DFT code", "energy_above_hull_meV_per_atom": 12, "magnetic_order_without_4f_moments": "none"}, "notes_on_the_results": {"notes": ["Charges from +1 to −1 were calculated, in a supercell of 48 atoms whose images lie 11.0 Å apart. There, at one mean-value k-point, away from Γ, VASP relaxed twelve defect structures with PBEsol, and then, with r²SCAN+rVV10, the best at each charge that the defect held. A relaxation stops, often at its first step in the second functional, once it is predicted to gain under 4 meV more in the first or 8 meV in the second, and that gain is counted. One that runs out of steps may have up to 50 meV left. The size correction (after Kumagai and Oba) uses a static permittivity of 5.5 to 10.9 by axis. Of three sites it is on the one that is lowest at a charge of +1, by 0.23 and 0.31 eV in PBEsol. Its other charges were started only there, and on another site its levels may differ.", "VASP then ran HSE06 on three of the defect's structures and on the perfect cell, with the atoms held. Those are the states that were stable in r²SCAN or might become so, and the hybrid hasn't tested any other charge. The valence-band top is the perfect cell's highest level, moved by r²SCAN's step from its k-point to the true top, and the gap of 2.1 eV is HSE06's by our DFT code. The 4f electrons of Dy are held in the core, so any band edge, level or trapping that they would bring is left out.", "As the Fermi level rises through the gap, the defect's charge goes from +1 to 0, then −1. (+1/0) lies 0.83 eV above the valence-band top and 1.29 eV below the conduction-band bottom. (0/−1) lies 1.21 eV above the valence-band top and 0.91 eV below the conduction-band bottom.", "Counting from the valence-band top, the study from r²SCAN+rVV10's energies, in the same gap, has (+1/0) at 0.80 eV; (0/−1) at 1.18 eV.", "At a charge of +1, it has 2 Dy at 2.19 to 2.23 Å, where Se had 1 P at 2.23 Å and 2 Dy at 2.91 to 2.96 Å (of which 1 P is now 2.93 Å away), and lies 0.8 Å off the site. At a charge of 0, with one unpaired electron and 64% of the atoms' spin on one P and one Se, it has 2 Dy at 2.18 to 2.22 Å, where Se had 1 P at 2.23 Å and 2 Dy at 2.91 to 2.96 Å (of which 1 P is now 2.79 Å away), and lies 0.9 Å off the site. At a charge of −1, it has 2 Dy at 2.18 Å, where Se had 1 P at 2.23 Å and 2 Dy at 2.91 to 2.96 Å (of which 1 P is now 2.76 Å away), and lies 1.0 Å off the site."], "on_the_method": {"known_error": "Twenty donors' levels were 0.13 eV from measured ones on average, but the eight deeper than 0.1 eV were 0.3 off and the worst 1.2."}}, "run_times": {"this_property": ["Our DFT code, r²SCAN single point (12 atoms, 36 k-points): 14 s on 4 vCPUs (Intel Xeon).", "Our DFT code, r²SCAN single point (12 atoms, 140 k-points): 19 s on 16 vCPUs (Intel Xeon).", "Our DFT code, r²SCAN single point with band energies, 2 runs (12 atoms, 36 k-points): 10 s (bands at 66 k-points) and 12 s (bands at 126 k-points) on 16 vCPUs (AMD EPYC).", "Our DFT code, r²SCAN single point with band energies, 2 runs (12 atoms): 24 s (36 k-points, bands at 15 k-points) and 33 s (60 k-points, bands at 4 k-points) on 4 vCPUs (Intel Xeon).", "Our DFT code, HSE06 single point with band energies (12 atoms, 36 k-points, bands at 5 k-points): 3.9 min on 16 vCPUs (AMD EPYC).", "Our DFT code, r²SCAN DFPT Γ-point phonons, permittivity and Born charges with their ground state (12 atoms, 48 k-points, 576-point k-mesh for the field's response in a reduced basis): 11 min on 16 vCPUs (AMD EPYC).", "pydefect, finite-size charge corrections, 13 runs: 2 to 4 s each on 4 vCPUs, summing to 42 s.", "Its runs, timed or not, include those on the perfect crystal, and the semilocal search for the defect's structures."]}}